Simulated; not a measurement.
{"formula": "HgCd2Te3", "space_group": "Cmc2_1", "property": "point defect", "of": {"defect": "Mn on Cd's site"}, "method": {"name": "r²SCAN+rVV10 supercell at one k-point, searched from several starting structures in PBEsol, corrected for its size, and set against HSE06's band edges", "program": "VASP 6.6.1, with our DFT code for the band edges and the permittivity, and pydefect 0.10.1 for the correction", "known_error": "Twenty-nine levels of Ti to Cu, nearly all in tetrahedral semiconductors, were 0.2 eV from measured ones on average, but both in gaps of over 3.5 eV were 0.8 too high; formation energies were 0.5 eV off for Schottky and Frenkel pairs, nearly all in halides, and a like calculation of neutral oxygen vacancies was 0.8 eV off."}, "notes": ["Charges from +3 to −3 were calculated, in a supercell of 48 atoms whose images lie 11.0 Å apart. There, at one mean-value k-point, away from Γ, VASP relaxed 36 defect structures with PBEsol, and then, with r²SCAN+rVV10, the best at each charge that the defect held. A relaxation stops, often at its first step in the second functional, once it is predicted to gain under 4 meV more in the first or 8 meV in the second, and that gain is counted. One that runs out of steps may have up to 50 meV left. The size correction (after Kumagai and Oba) uses a static permittivity of 12.5 to 13.5 by axis.", "Where Mn has a partly filled d or f shell, its levels are less sure, since r²SCAN misplaces such a shell.", "Only the nearest neighbours are listed, so longer bonds may be left out.", "The remaining notes are on the crystal's structure and ground state.", "The ground state's two gaps alone don't show whether spin–orbit coupling has inverted the bands.", "Without spin–orbit coupling, a narrow gap in r²SCAN+rVV10 of a compound of Sb, Te, Hg or Tl can be too wide as well as too narrow.", "With spin–orbit coupling a gap in r²SCAN+rVV10 is usually too narrow, unless the bands are inverted, so it needn't be nearer the real one than the gap without."], "caution": "Some of these results are doubtful; see the notes after them.", "structure": {"cell": {"a": 13.802, "b": 7.971, "c": 7.563}, "sites": [["Hg", "4a", 0, 0.1668, 0], ["Cd", "8b", 0.1669, 0.3333, 0.4988], ["Te", "4a", 0, 0.167, 0.374], ["Te", "8b", 0.1669, 0.3338, 0.8723]], "relaxed_in": "r²SCAN+rVV10", "starting_structure": "a calculated one from the Open Quantum Materials Database"}, "values": {"host_band_gap_eV": 1.06, "stable_charges": [0], "transition_levels": [], "formation_energy_with_fermi_level_at_valence_band_top_eV": {"0": 0.06}, "formation_energy_with_fermi_level_in_mid_gap_eV": 0.06, "growth_for_these_energies": {"favours_the_defect": "most", "chemical_potentials_from_elements_at_0_K_eV": {"Mn": -0.81, "Cd": -0.71}, "in_equilibrium_with": ["the phases into which the crystal would decompose, in its place", "solid CdTe from the Materials Project", "solid MnTe from our own calculations"]}, "unpaired_electrons": {"0": 5}}, "ground_state": {"method": "r²SCAN+rVV10", "program": "our DFT code", "energy_above_hull_meV_per_atom": 8, "magnetic_order": "none"}, "notes_on_the_results": {"notes": ["Aligned by the mean electrostatic potential, HSE06's valence-band top lies 0.21 eV below r²SCAN+rVV10's, and its conduction-band bottom 0.20 eV above r²SCAN+rVV10's, whose gap is 0.65 eV with the supercell's settings. These values leave out spin–orbit coupling, which narrows the ground state's gap by 0.25 eV. Unless it is said below, a deep level stays put while those edges move, so its depth changes by that edge's shift.", "The defect is neutral at every Fermi level, with no level in the gap.", "At a charge of 0, with five unpaired electrons and 97% of the atoms' spin on one Mn, it has 4 Te at 2.73 Å, where Cd had 4 Te at 2.82 Å.", "These energies put the crystal 8 meV per atom above its competing phases of other formulas, which is within the functional's error, so it is taken as level with them, which narrows the chemical potentials' range or fixes them.", "With the Fermi level at the valence-band top, the formation energy is 2.16 eV at a charge of −1, 4.51 eV at −2 and 7.00 eV at −3. By these runs those charges are never stable, and in a larger cell the defect may not keep them.", "Elemental Mn is taken as antiferromagnetic, body-centred cubic δ-Mn. That came out below α-Mn, the real form at room temperature, in the collinear magnetic orders that we calculated.", "Another form of this crystal is 4 meV per atom lower, so this one may be unstable to a distortion that this supercell can't hold."]}, "run_times": {"this_property": ["Our DFT code, r²SCAN single point, 2 runs (12 atoms): 16 s (3×3×3 k-mesh) and 32 s (90 k-points) on 4 vCPUs (AMD EPYC).", "Our DFT code, r²SCAN single point with band energies (12 atoms, 60 k-points, bands at 70 k-points): 29 s on 16 vCPUs (AMD EPYC).", "Our DFT code, r²SCAN single point with band energies (12 atoms, 60 k-points, bands at 4 k-points): 26 s on 4 vCPUs (AMD EPYC).", "Our DFT code, HSE06 single point (12 atoms, 36 k-points): 2.9 min on 16 vCPUs (AMD EPYC).", "Our DFT code, r²SCAN single point with band energies (12 atoms, 60 k-points, bands at 4 k-points): 28 s on 4 vCPUs (AMD EPYC).", "Our DFT code, r²SCAN DFPT Γ-point phonons, permittivity and Born charges with their ground state (12 atoms, 90 k-points, further k-points of its own for the field's response): 3.2 min on 16 vCPUs (AMD EPYC).", "pydefect, finite-size charge corrections, 39 runs: 2 to 3 s each on 4 vCPUs, summing to 88 s.", "Its runs, timed or not, include those on the perfect crystal, and any on an element, but not those behind its hull of competing phases."]}}